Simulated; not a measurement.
{"formula": "Sr2CaZn3", "space_group": "P4/mmm", "property": "Bader charges", "method": {"name": "r²SCAN, with Bader's analysis of the density", "program": "our DFT code", "known_error": "In our tests on over 100 crystals, our DFT code's and VASP's mean charges of an element differed by 0.01 e in the median, and by about 0.3 e at most, in perchlorates, where our DFT code's match a calculation with all the electrons."}, "notes": ["A Bader charge is not an oxidation state: in a salt it's usually smaller, and in an alloy it also counts how the atoms share the space.", "Our own script averages the atoms' charges, and gives any maximum of the density on a bond between two like atoms of a non-metal or metalloid to those atoms.", "Electrons between the atoms, as in an electride, count as an atom's unless the density has a maximum there."], "values": {"mean_charges_e": {"Sr": 1.23, "Ca": 1.29, "Zn": -1.25}, "mean_basin_volumes_Å3": {"Sr": 22.0, "Ca": 15.7, "Zn": 35.4}}, "structure": {"cell": {"a": 3.817, "c": 11.385}, "sites": [["Sr", "2g", 0, 0, 0.3266], ["Ca", "1a", 0, 0, 0], ["Zn", "1d", 0.5, 0.5, 0.5], ["Zn", "2h", 0.5, 0.5, 0.1453]], "relaxed_in": "r²SCAN", "starting_structure": "a calculated one from the Alexandria database"}, "ground_state": {"method": "r²SCAN", "program": "our DFT code", "energy_above_hull_meV_per_atom": 47, "magnetic_order": "none"}, "run_times": {"this_property": ["Our DFT code, r²SCAN single point with Bader charges (6 atoms, 486 k-points): 16 s on 4 vCPUs (AMD EPYC)."]}}